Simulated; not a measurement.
{"formula": "Zr2ON2", "space_group": "P1", "property": "point defect", "of": {"defect": "Zr vacancy", "site": ["Zr", "1a", 0.7876, 0.3154, 0.0439]}, "method": {"name": "HSE06 supercell at one k-point, with the atoms held where r²SCAN left them after a search in PBEsol, and corrected for its size", "program": "VASP 6.6.1, with our DFT code for the band gap and the permittivities, and pydefect 0.10.1 for the correction"}, "notes": ["Charges from +4 to −4 were calculated, in a supercell of 80 atoms whose images lie 10.1 Å apart. There, at one mean-value k-point, away from Γ, VASP relaxed 76 defect structures with PBEsol, and then, with r²SCAN, the best at each charge that the defect held. A relaxation stops, often at its first step in the second functional, once it is predicted to gain under 4 meV more in the first or 8 meV in the second, and that gain is counted. One that runs out of steps may have up to 50 meV left. The size correction (after Kumagai and Oba) uses a static permittivity of 26 to 30 by axis. Of three sites it is on the one that is lowest at a charge of −4, by 0.32 and 0.82 eV in PBEsol. Its other charges were started only there, and on another site its levels may differ. Of the 16 sites that Zr has, only three were calculated.", "At a charge of −2 or above, the vacancy's holes can bond the anions around it in many ways. So further starting structures brought those anions together, or moved one towards the empty site. The most promising new structures, if any, were also relaxed in r²SCAN, and count where it finds them clearly lower. A still lower one isn't ruled out.", "Only the nearest neighbours are listed, so longer bonds may be left out.", "The remaining notes are on the crystal's structure and ground state.", "The gap in r²SCAN is typically 20 to 30% too narrow, by our tests."], "caution": "Some of these results are doubtful; see the notes after them.", "structure": {"cell": {"a": 8.784, "b": 8.788, "c": 8.79, "alpha": 109.63, "beta": 109.41, "gamma": 109.35}, "sites": [["Zr", "1a", 0, 0, 0], ["Zr", "1a", 0.0012, 0.4944, 0.5106], ["Zr", "1a", 0.0302, 0.2719, 0.8198], ["Zr", "1a", 0.21, 0.2385, 0.5383], ["Zr", "1a", 0.2387, 0.0142, 0.7858], ["Zr", "1a", 0.2442, 0.5279, 0.2992], ["Zr", "1a", 0.2882, 0.8159, 0.0389], ["Zr", "1a", 0.4627, 0.7696, 0.749], ["Zr", "1a", 0.4892, 0.0564, 0.5672], ["Zr", "1a", 0.5119, 0.5708, 0.0764], ["Zr", "1a", 0.529, 0.2729, 0.3287], ["Zr", "1a", 0.7157, 0.7443, 0.5426], ["Zr", "1a", 0.7391, 0.5291, 0.7797], ["Zr", "1a", 0.7413, 0.0186, 0.2923], ["Zr", "1a", 0.7876, 0.3154, 0.0439], ["Zr", "1a", 0.9616, 0.7697, 0.2564], ["O", "1a", 0.0242, 0.7512, 0.0315], ["O", "1a", 0.2342, 0.5567, 0.0456], ["O", "1a", 0.2908, 0.3005, 0.824], ["O", "1a", 0.4725, 0.4809, 0.2714], ["O", "1a", 0.5227, 0.0641, 0.8366], ["O", "1a", 0.7342, 0.2477, 0.2363], ["O", "1a", 0.7813, 0.2852, 0.7797], ["O", "1a", 0.9894, 0.0372, 0.2551], ["N", "1a", 0.0071, 0.2542, 0.0601], ["N", "1a", 0.0186, 0.5684, 0.2999], ["N", "1a", 0.2052, 0.7559, 0.7557], ["N", "1a", 0.2159, 0.9833, 0.5178], ["N", "1a", 0.2618, 0.49, 0.5256], ["N", "1a", 0.2816, 0.0721, 0.0606], ["N", "1a", 0.4769, 0.3012, 0.5524], ["N", "1a", 0.4851, 0.7976, 0.5154], ["N", "1a", 0.5129, 0.0191, 0.324], ["N", "1a", 0.5205, 0.7866, 0.0185], ["N", "1a", 0.7003, 0.5104, 0.012], ["N", "1a", 0.72, 0.7672, 0.8053], ["N", "1a", 0.7611, 0.7989, 0.3323], ["N", "1a", 0.7878, 0.5335, 0.556], ["N", "1a", 0.974, 0.2637, 0.5613], ["N", "1a", 0.9777, 0.9957, 0.742]], "relaxed_in": "r²SCAN", "starting_structure": "a calculated one from the Materials Project"}, "values": {"host_band_gap_eV": 2.65, "stable_charges": [4, 2, -4], "further_charges_may_be_stable": true, "transition_levels": [{"charges": "+4/+2", "above_valence_band_eV": 1.02, "below_conduction_band_eV": 1.63}, {"charges": "+2/-4", "above_valence_band_eV": 1.33, "below_conduction_band_eV": 1.32}]}, "ground_state": {"method": "r²SCAN", "program": "our DFT code", "energy_above_hull_meV_per_atom": 0, "magnetic_order": "none"}, "notes_on_the_results": {"notes": ["VASP then ran HSE06 on ten of the defect's structures and on the perfect cell, with the atoms held. Those are the states that were stable in r²SCAN or might become so, and the hybrid hasn't tested any other charge. The valence-band top is the perfect cell's highest level, moved by r²SCAN's step from its k-point to the true top, and the gap of 2.6 eV is HSE06's by our DFT code.", "As the Fermi level rises through the gap, the defect's charge goes from +4 to +2, then −4. (+4/+2) lies 1.02 eV above the valence-band top and 1.63 eV below the conduction-band bottom. It takes more than one electron at once, but there the charge +3 lies 0.02 eV higher, so near that a negative U isn't shown. (+2/−4) lies 1.33 eV above the valence-band top and 1.32 eV below the conduction-band bottom. It takes more than one electron at once (negative U), and there the charge +1 lies 0.14 eV higher, 0 lies 0.32 eV higher, −1 lies 0.76 eV higher, −2 lies 1.29 eV higher and −3 lies 0.25 eV higher.", "Counting from the valence-band top, the study from r²SCAN's energies, in the same gap, has (+4/+3) at 1.01 eV; (+3/+2) at 1.03 eV; (+2/−4) at 1.26 eV.", "At a charge of −4, its 3 nearest O (at first 2.11 to 2.23 Å away) move about 0.2 Å outwards, and its 3 nearest N (at first 2.14 to 2.18 Å away) move about 0.25 Å outwards. At a charge of +2, one N atom nearby moves 2.7 Å, into the empty site, and then has 2 N at 1.29 to 1.37 Å. At a charge of +4, one N atom nearby moves 2.8 Å, into the empty site, and then has 2 N at 1.17 to 1.19 Å.", "At a charge of +4, HSE06 leaves a force of 1.6 eV/Å, net of any in the perfect cell, on an atom, so that state might gain up to some tenths of an eV by relaxing.", "HSE06 often makes so wide a gap too narrow, by a few tenths of an eV or, in the widest, by over 2 eV, so levels may lie further from one edge or both than is given, and one just inside the true gap may be missed.", "Another form of this crystal is 2 meV per atom lower, so this one may be unstable to a distortion that this supercell can't hold."], "on_the_method": {"known_error": "This sort of defect wasn't checked systematically, but donors' levels deeper than 0.1 eV were 0.3 eV from measured ones on average, and anion vacancies' 0.5 eV."}}, "run_times": {"this_property": ["Our DFT code, r²SCAN single point (40 atoms, 3×3×3 k-mesh): 23 s on 16 vCPUs (Intel Xeon).", "Our DFT code, HSE06 single point with band energies (40 atoms, 3×3×3 k-mesh, bands at 2 k-points): 7.7 min on 32 vCPUs (Intel Xeon).", "Our DFT code, r²SCAN single point with band energies (40 atoms, 48 k-points, bands at 4 k-points): 19 s on 16 vCPUs (Intel Xeon).", "Our DFT code, r²SCAN DFPT Γ-point phonons, permittivity and Born charges with their ground state (40 atoms, 3×3×3 k-mesh, further k-points of its own for the field's response): 8.4 min on 16 vCPUs (Intel Xeon).", "pydefect, finite-size charge corrections, 89 runs: 2 to 5 s each on 4 vCPUs, summing to 3.6 min.", "Its runs, timed or not, include those on the perfect crystal, and the semilocal search for the defect's structures."]}}